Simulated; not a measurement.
{"formula": "UFe2Si2", "space_group": "I4/mmm", "property": "Bader charges", "method": {"name": "r²SCAN, with Bader's analysis of the density", "program": "our DFT code", "known_error": "In our tests on over 100 crystals, our DFT code's and VASP's mean charges of an element differed by 0.01 e in the median, and by about 0.3 e at most, in perchlorates, where our DFT code's match a calculation with all the electrons."}, "notes": ["A Bader charge is not an oxidation state: in a salt it's usually smaller, and in an alloy it also counts how the atoms share the space.", "Our own script averages the atoms' charges, and gives any maximum of the density on a bond between two like atoms of a non-metal or metalloid to those atoms.", "Electrons between the atoms, as in an electride, count as an atom's unless the density has a maximum there.", "The values leave out spin–orbit coupling.", "The remaining notes are on the crystal's structure and ground state.", "A partly filled 5f shell has several states in r²SCAN, and a calculation can end in one that is up to 0.1 eV per atom above the lowest, with another gap and another ranking of the magnetic orders. In our tests, r²SCAN's volumes for metals with moments on uranium ran from 4% too small to 7% too large.", "DFT can miss strong correlation in the 5f bands of uranium, so the real states at the Fermi level may be quite different.", "r²SCAN can give a metal moments that are too large, or that the real one lacks, and can choose the wrong order."], "caution": "The crystal's structure or ground state is in some doubt; see the notes after the results.", "values": {"mean_charges_e": {"U": 1.49, "Fe": -0.03, "Si": -0.72}, "mean_basin_volumes_Å3": {"U": 19.9, "Fe": 12.9, "Si": 16.2}}, "structure": {"cell": {"a": 3.963, "c": 9.95}, "sites": [["U", "2a", 0, 0, 0], ["Fe", "4d", 0, 0.5, 0.25], ["Si", "4e", 0, 0, 0.3818]], "relaxed_in": "r²SCAN", "starting_structure": "a calculated one from the Materials Project"}, "ground_state": {"method": "r²SCAN", "program": "our DFT code", "energy_above_hull_meV_per_atom": 0, "magnetic_order": "ferrimagnetic"}, "notes_on_the_results": {"notes": ["The remaining notes are on the crystal's structure and ground state.", "The ground state's moments on uranium are the spins alone, without the orbital moments that spin–orbit coupling brings. The real moments on uranium, and their order, may be quite different, and in many such metals they vanish."]}, "run_times": {"this_property": ["Our DFT code, r²SCAN single point with Bader charges (5 atoms, 1,125 k-points, spin-polarised): 34 s on 4 vCPUs (AMD EPYC)."]}}